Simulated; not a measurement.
{"formula": "AgZnPS4", "space_group": "Pna2_1", "property": "point defect", "of": {"defect": "interstitial Zn"}, "method": {"name": "r²SCAN supercell at one k-point, searched from several starting structures in PBEsol, corrected for its size, and set against HSE06's band edges", "program": "VASP 6.6.1, with our DFT code for the band edges and the permittivity, and pydefect 0.10.1 for the correction"}, "notes": ["Charges from +2 to −4 were calculated, in a supercell of 56 atoms whose images lie 9.8 Å apart. There, at one mean-value k-point, away from Γ, VASP relaxed 15 defect structures with PBEsol, and then, with r²SCAN, the best at each charge that the defect held. A relaxation stops, often at its first step in the second functional, once it is predicted to gain under 4 meV more in the first or 8 meV in the second, and that gain is counted. One that runs out of steps may have up to 50 meV left. The size correction (after Kumagai and Oba) uses a static permittivity of 8.4 to 8.7 by axis.", "Each charge's spin was chosen at a k-point that splits degenerate levels, and in PBEsol unless another came close there, so a higher one may be the true one. Only its likeliest places were calculated, so a lower one may have been missed. Only the nearest neighbours are listed, so longer bonds may be left out.", "The remaining notes are on the crystal's structure and ground state.", "r²SCAN puts Cu's and Ag's filled d levels too high, so such a compound's gap is typically 0.6 to 1.1 eV too narrow, and can close."], "caution": "Some of these results are doubtful; see the notes after them.", "structure": {"cell": {"a": 12.589, "b": 7.609, "c": 6.117}, "sites": [["Ag", "4a", 0.0731, 0.2195, 0], ["Zn", "4a", 0.1589, 0.4846, 0.4966], ["P", "4a", 0.0952, 0.7314, 0.9945], ["S", "4a", 0.0624, 0.2326, 0.4133], ["S", "4a", 0.113, 0.7482, 0.3295], ["S", "4a", 0.168, 0.9465, 0.8549], ["S", "4a", 0.1696, 0.5099, 0.881]], "relaxed_in": "r²SCAN", "starting_structure": "a measured one from the Crystallography Open Database"}, "values": {"stable_charges": null, "transition_levels": null, "formation_energy_with_fermi_level_at_valence_band_top_eV": null, "formation_energy_with_fermi_level_in_mid_gap_eV": null}, "ground_state": {"method": "r²SCAN", "program": "our DFT code", "energy_above_hull_meV_per_atom": 0, "magnetic_order": "none"}, "notes_on_the_results": {"notes": ["The band edges are HSE06's, by our DFT code, 3.4 eV apart. Aligned by the mean electrostatic potential, HSE06's valence-band top lies 0.48 eV below r²SCAN's, and its conduction-band bottom 0.27 eV above r²SCAN's, whose gap is 2.64 eV with the supercell's settings. Unless it is said below, a deep level stays put while those edges move, so its depth changes by that edge's shift.", "The defect's levels aren't settled, since at a charge of −2 the whole cell rearranged. Started from the same rearrangement, the perfect supercell gains nothing that matters in PBEsol, so the rearrangement is the defect's own, and reaches too far for this cell.", "The study goes on without counting those runs of the defect, so none of the numbers below is settled. As the Fermi level rises through the gap, the defect's charge goes from +2 to 0, then −1, then −3, then −4. (+2/0) lies 1.94 eV above the valence-band top and 1.46 eV below the conduction-band bottom. It takes more than one electron at once, but there the charge +1 lies 0.01 eV higher, so near that a negative U isn't shown. (0/−1) lies 2.64 eV above the valence-band top and 0.76 eV below the conduction-band bottom. (−1/−3) lies 2.90 eV above the valence-band top and 0.50 eV below the conduction-band bottom. It takes more than one electron at once (negative U), and there the charge −2 lies 1.34 eV higher. (−3/−4) lies 3.19 eV above the valence-band top and 0.20 eV below the conduction-band bottom.", "At a charge of +2, it has 4 S at 2.35 Å. At a charge of 0, it has 4 S at 2.18 to 2.41 Å. At a charge of −1, with one unpaired electron and 63% of the atoms' spin on one P and one S, it has 4 S at 2.19 to 2.38 Å. At a charge of −3, with one unpaired electron and 61% of the atoms' spin on one P and one S, it has 3 S at 2.17 to 2.32 Å and 1 P at 2.44 Å, and one S atom has moved 1.3 Å away from it. At a charge of −4, it has 3 S at 2.18 to 2.24 Å and 1 P at 2.44 Å, and 2 S atoms have moved 0.8 to 1.1 Å away from it.", "Formation energy, not settled: 2.39 eV with the Fermi level in mid-gap (−1.01 eV at the valence-band top and 0.92 eV at the conduction-band bottom), under the conditions of growth that favour the defect most, with a chemical potential, counted from the element at 0 K, of −1.65 eV for Zn, in equilibrium with solid ZnS from the Materials Project and solid Ag₂ZnP₂S₆ from the Materials Project. Under the conditions that favour it least, it costs 0.41 eV more. Where the energy is below zero, the defect would form until it had moved the Fermi level.", "At a charge of 0 the defect can capture a hole from the valence-band top, which frees 1.93 eV. Its luminescence isn't settled, since its levels aren't, so these numbers are only for information. The atoms then move, by 6.8 amu^½ Å in mass-weighted distance, and give 0.69 eV to phonons, so the emission peaks at 1.23 eV. Of that relaxation, 0.06 eV is the correction for the cell's size, mostly for the ions' polarisation beyond it. The motion and its forces are only those within the cell. By the forces that set off that motion, the phonons' mean energy is 29 meV, and so the Huang–Rhys factor is 24. That makes the band 0.33 eV wide at half its height in the cold, and 0.47 eV at 300 K. The two states' parabolas cross 0.55 eV up, which is the classical barrier to capture without light. Any error in HSE06's gap passes into these energies. This capture is at the level (+1/0), 1.93 eV above the valence-band top and 1.47 eV below the conduction-band bottom. That isn't among the levels above, since the state at a charge of +1 misses being stable by 0.01 eV where it comes nearest. In that state, with one unpaired electron and 75% of the atoms' spin on one P and two S, it has 4 S at 2.23 to 2.37 Å.", "At a charge of −2 and −4 at least one starting structure didn't settle, or rearranged the whole cell, and is left out. That near the conduction-band bottom, and at so high a charge, (−3/−4) may not lie in the gap at all, given the error of the correction for the cell's size.", "These further numbers aren't settled. Another state at a charge of −2 isn't counted, since the whole cell rearranged. If it is counted, then by r²SCAN's own states, at +2, +1, 0, −1, −2, −3 and −4, (−1/−2) lies 0.55 eV below the conduction-band bottom, and (−2/−3) lies 0.44 eV below the conduction-band bottom."], "on_the_method": {"known_error": "This sort of defect wasn't checked systematically, but donors' levels deeper than 0.1 eV were 0.4 eV from measured ones on average, and anion vacancies' 0.6 eV; formation energies were 0.5 eV off for Schottky and Frenkel pairs, nearly all in halides, and a like calculation of neutral oxygen vacancies was 0.8 eV off."}}, "run_times": {"this_property": ["Our DFT code, r²SCAN single point (28 atoms, 18 k-points): 26 s on 4 vCPUs (AMD EPYC).", "Our DFT code, HSE06 single point with band energies (28 atoms, 18 k-points, bands at 5 k-points): 3.5 min on 32 vCPUs (AMD EPYC).", "Our DFT code, r²SCAN single point with band energies (28 atoms, 32 k-points, bands at 4 k-points): 37 s on 4 vCPUs (AMD EPYC).", "Our DFT code, r²SCAN DFPT Γ-point phonons, permittivity and Born charges with their ground state (28 atoms, 36 k-points, further k-points of its own for the field's response): 5.1 min on 16 vCPUs (AMD EPYC).", "pydefect, finite-size charge corrections, 22 runs: 2 to 4 s each on 4 vCPUs, summing to 50 s.", "Its runs, timed or not, include those on the perfect crystal, and any on an element, but not those behind its hull of competing phases."]}}